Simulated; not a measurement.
{"formula": "ZnPtAsO6", "space_group": "P-31c", "property": "band gap", "method": {"name": "HSE06, without phonons or spin–orbit coupling", "program": "dft", "known_error": "In our tests HSE06 and r²SCAN disagreed on which magnets are half-metals, as on Co₂MnSi and Co₂FeSi, and we have no test of one spin's gap against measurement."}, "notes": ["HSE06 exaggerates a metal's splitting of the spins, and can make a half-metal of one that really has no such gap, or no moments.", "The calculation keeps the crystal's symmetry, so it could miss a gap that needs orbitals or charges to order, or atoms to pair.", "Spin–orbit coupling, which is left out, can open a gap in a partly filled 4d or 5d shell.", "The remaining notes are on the crystal's structure and ground state.", "Without a U, r²SCAN can turn an insulating oxide or halide with moments into a metal.", "r²SCAN can give a metal moments that are too large, or that the real one lacks, and can choose the wrong order."], "caution": "The crystal's structure or ground state is in some doubt; see the notes after the results.", "structure": {"cell": {"a": 4.986, "c": 8.746}, "sites": [["Zn", "2b", 0, 0, 0], ["Pt", "2c", "1/3", "2/3", 0.25], ["As", "2d", "2/3", "1/3", 0.25], ["O", "12i", 0.0201, 0.3638, 0.634]], "relaxed_in": "r²SCAN", "starting_structure": "a calculated one from the Alexandria database"}, "values": {"band_gap_eV": 0.0, "gap_of_one_spin_eV": 4.32, "sizes_of_the_largest_moments_within_atomic_spheres_μB": {"Pt": 0.22, "O": 0.12}}, "ground_state": {"method": "r²SCAN", "program": "dft", "energy_above_hull_meV_per_atom": 66, "band_gap_eV": 0.0, "band_gap_with_spin_orbit_eV": 0.0, "magnetic_order": "ferromagnetic"}, "notes_on_the_results": {"notes": ["It is a half-metal in HSE06: the majority spin has a gap of 4.32 eV, with the Fermi level about 0.6 eV above the gap's lower edge.", "In r²SCAN it is a half-metal too.", "The remaining notes are on the crystal's structure and ground state.", "The Pt ions lie on a symmetry axis and, by a rough count from the net moment, may have their d level partly filled. Uniform strains that split it led to no clearly lower state, but no run started from a Jahn–Teller distortion that alternates from ion to ion. So r²SCAN could have missed a gap that needs such a distortion, or an order of the orbitals or charges.", "Spin–orbit coupling takes the ground state's density of states at the Fermi level from 0.36 to 0.49 per eV per atom."]}, "run_times": {"this_property": ["HSE06 single point with band energies (18 atoms, 75 k-points, bands at 10 k-points, spin-polarised): 8.9 min on 16 vCPUs (AMD EPYC).", "PBEsol+U single point (18 atoms, 18 k-points, spin-polarised): 7 s on 4 vCPUs (AMD EPYC).", "HSE06 single point (18 atoms, 75 k-points, spin-polarised): 2.0 min on 16 vCPUs (AMD EPYC).", "Together these used 2.9 vCPU-hours."]}}